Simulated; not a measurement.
{"material": "amorphous Fe₆₈B₁₆Si₁₆", "nominal_atomic_percent": {"B": 16.0, "Fe": 68.0, "Si": 16.0}, "how_its_cells_were_made": "The learned potential PET-OMat-S 1.0 cooled 4 melts of about 100 atoms (starting temperature 2300 to 2600 K) at 62 to 73 K/ps, with its pressure corrected to DFT's, to 45% of their starting temperature, and then to 300 K in a few ps. VASP, in r²SCAN at one k-point, with collinear spin from a ferromagnetic start, then relaxed each glass's atoms and volume at 0 K. So fast a quench leaves more disorder than a real glass has, and the composition may really crystallise or unmix.", "cell": "Number 2 of 4. One cell's values scatter about the glass's.", "atoms_in_the_cell": {"B": 16, "Fe": 68, "Si": 16}, "structure": {"method": "A learned potential's quench, relaxed in r²SCAN by VASP.", "cubic_cell_side_angstrom": 10.227, "positions_angstrom": {"B": [[4.87, 7.58, 2.76], [3.73, 4.67, 3.52], [6.01, 1.17, 4.18], [3.61, 1.38, 8.59], [1.4, 6.4, 7.97], [6.25, 3.54, 8.99], [7.79, 8.94, 0.87], [6.79, 4.04, 5.27], [7.52, 7.46, 8.05], [2.64, 8.52, 10.02], [2.05, 4.17, 3.08], [0.26, 6.27, 5.28], [1.12, 0.58, 6.68], [7.8, 8.74, 4.11], [4.35, 10.18, 7.89], [2.43, 7.81, 8.11]], "Fe": [[2.37, 5.5, 4.89], [7.77, 8.48, 6.23], [1.42, 2.13, 2.38], [5.54, 9.23, 3.96], [0.98, 7.69, 1.18], [3.61, 3.22, 2.05], [2.33, 2.24, 10.04], [9.54, 6.7, 7.26], [1.65, 2.36, 7.58], [1.52, 7.59, 6.22], [7.69, 2.55, 4.05], [9.27, 8.53, 2.51], [5.67, 1.38, 2.13], [5.37, 2.52, 5.81], [5.73, 4.52, 7.21], [4.11, 3.4, 8.49], [2.71, 6.07, 2.31], [4.83, 2.24, 0.1], [8.55, 9.16, 8.93], [8.74, 4.36, 0.42], [9.95, 9.39, 4.79], [3.94, 0.92, 4.0], [6.8, 0.4, 10.2], [3.79, 7.32, 4.51], [2.24, 9.95, 8.27], [7.01, 7.55, 2.31], [6.21, 9.28, 8.11], [1.38, 1.12, 4.77], [4.28, 8.03, 8.76], [9.71, 3.68, 8.16], [9.45, 0.04, 0.8], [1.58, 10.19, 0.43], [5.62, 7.24, 6.74], [6.49, 7.77, 9.83], [1.2, 4.42, 1.06], [9.65, 1.88, 6.18], [3.2, 8.84, 2.26], [10.21, 0.87, 8.62], [7.73, 5.38, 8.69], [0.45, 5.36, 3.49], [1.99, 4.43, 8.75], [6.42, 3.65, 1.08], [7.79, 0.44, 5.06], [5.18, 5.54, 2.38], [9.02, 4.49, 5.38], [5.61, 0.09, 6.06], [7.61, 3.06, 6.97], [2.95, 2.99, 4.51], [3.34, 1.16, 6.43], [7.36, 5.1, 3.52], [5.21, 5.64, 9.28], [2.41, 6.49, 9.82], [7.48, 10.16, 2.65], [4.37, 7.26, 0.78], [3.8, 8.71, 6.52], [9.39, 3.62, 2.51], [8.76, 6.95, 4.47], [3.49, 6.12, 7.26], [4.97, 5.16, 5.11], [9.59, 1.17, 3.29], [8.05, 2.32, 9.34], [5.71, 1.6, 8.1], [1.16, 7.57, 3.71], [0.59, 8.24, 9.08], [8.83, 7.29, 0.15], [4.22, 10.04, 10.04], [5.42, 3.3, 3.59], [0.92, 4.75, 6.6]], "Si": [[5.6, 9.22, 1.51], [0.02, 2.4, 0.28], [2.48, 9.3, 4.68], [3.28, 3.9, 6.51], [3.35, 0.95, 1.69], [3.59, 4.61, 0.34], [7.99, 1.96, 1.56], [9.12, 6.13, 2.11], [1.03, 9.83, 2.69], [10.02, 9.21, 7.09], [6.26, 7.03, 4.41], [0.08, 5.75, 9.47], [0.48, 3.18, 4.45], [6.92, 5.85, 0.8], [7.47, 5.92, 6.33], [7.87, 0.66, 7.47]]}}, "density": {"method": "The volume that VASP's r²SCAN gave after the learned potential's quench.", "known_error": "Against 31 measured amorphous metals it was 3% high on average, and its root-mean-square error in a change was 9%.", "g_per_cm3": 6.86}}